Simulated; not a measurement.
{"formula": "Ca2GeO4", "space_group": "Pnma", "property": "point defect", "of": {"defect": "interstitial Ge"}, "method": {"name": "DD-RSH-CAM supercell at one k-point, with the atoms relaxed from where r²SCAN left them after a search in PBEsol, and corrected for its size, with r²SCAN's changes of energy in a larger supercell of 280 atoms", "program": "VASP 6.6.1, with our DFT code for the band gap and the permittivities, and pydefect 0.10.1 for the correction", "known_error": "This sort of defect wasn't checked systematically, but donors' levels deeper than 0.1 eV were 0.4 eV from measured ones on average, and anion vacancies' 0.2 eV; those tests had no larger supercell and no relaxation in the hybrid."}, "notes": ["Charges from +4 to 0 were calculated, in a supercell of 112 atoms whose images lie 12.5 Å apart. There, at one mean-value k-point, away from Γ, VASP relaxed 45 defect structures with PBEsol, and then, with r²SCAN, the best at each charge that the defect held. A relaxation stops, often at its first step in the second functional, once it is predicted to gain under 4 meV more in the first or 8 meV in the second, and that gain is counted. One that runs out of steps may have up to 50 meV left. The size correction (after Kumagai and Oba) uses a static permittivity of 7.6 to 8.1 by axis.", "Each charge's spin was chosen at a k-point that splits degenerate levels, and in PBEsol unless another came close there, so a higher one may be the true one. Only its likeliest places were calculated, so a lower one may have been missed. Only the nearest neighbours are listed, so longer bonds may be left out.", "In our tests on nine oxides of Zn, Cd or main-group metals, DD-RSH-CAM's gap was always wider than the measured one, by 0.7 eV on average. So this gap may be too wide, and levels may lie nearer one edge or both than is given.", "The remaining notes are on the crystal's structure and ground state.", "The gap in r²SCAN is typically 20 to 30% too narrow, by our tests."], "caution": "Some of these results are doubtful; see the notes after them.", "structure": {"cell": {"a": 11.388, "b": 6.778, "c": 5.238}, "sites": [["Ca", "4a", 0, 0, 0], ["Ca", "4c", 0.2204, 0.25, 0.4922], ["Ge", "4c", 0.4039, 0.25, 0.9303], ["O", "4c", 0.0461, 0.25, 0.7124], ["O", "4c", 0.4072, 0.25, 0.2634], ["O", "8d", 0.1637, 0.5438, 0.2837]], "relaxed_in": "r²SCAN", "starting_structure": "a measured one from the Crystallography Open Database"}, "values": {"host_band_gap_eV": 7.69, "stable_charges": [4, 2, 1, 0], "further_charges_may_be_stable": true, "transition_levels": [{"charges": "+4/+2", "above_valence_band_eV": 3.63, "below_conduction_band_eV": 4.06}, {"charges": "+2/+1", "above_valence_band_eV": 4.8, "below_conduction_band_eV": 2.89}, {"charges": "+1/0", "above_valence_band_eV": 5.56, "below_conduction_band_eV": 2.13}]}, "ground_state": {"method": "r²SCAN", "program": "our DFT code", "energy_above_hull_meV_per_atom": 0, "magnetic_order": "none"}, "notes_on_the_results": {"notes": ["VASP then relaxed the perfect cell and five of the defect's structures in DD-RSH-CAM, on the same lattice. The perfect cell's atoms moved by up to 0.04 Å, which gained 1.20 eV, and the defect's structures were given the same moves beforehand. The valence-band top is the perfect cell's highest level, moved by r²SCAN's step from its k-point to the true top. The gap of 7.69 eV is DD-RSH-CAM's by our DFT code on r²SCAN's structure, plus the 0.09 eV by which relaxing widened it at the cell's k-point. DD-RSH-CAM's share of exact exchange falls from 100% at short range to 33% at long range, which is the inverse of the crystal's electronic permittivity, and is half way between at 0.3 Å.", "With r²SCAN, VASP also relaxed the states that are stable or nearly so in a larger supercell, of 280 atoms whose images lie 16.9 Å apart, and corrected them likewise. That changed their energies by 0.00 eV at +4, −0.07 eV at +3, −0.01 eV at +2, −0.03 eV at +1 and −0.02 eV at 0. DD-RSH-CAM wasn't run in that cell, and its energies at those charges are given the same changes.", "As the Fermi level rises through the gap, the defect's charge goes from +4 to +2, then +1, then 0. (+4/+2) lies 3.63 eV above the valence-band top and 4.06 eV below the conduction-band bottom. It takes more than one electron at once, but there the charge +3 lies 0.07 eV higher, so near that a negative U isn't shown. (+2/+1) lies 4.80 eV above the valence-band top and 2.89 eV below the conduction-band bottom. (+1/0) lies 5.56 eV above the valence-band top and 2.13 eV below the conduction-band bottom. No negative state was found to be stable in the gap.", "Counting from the valence-band top, the study from r²SCAN's energies, in HSE06's gap of 5.5 eV, has (+4/+2) at 1.75 eV; (+2/+1) at 3.35 eV; (+1/0) at 3.80 eV. That puts (+4/+2) 3.72 eV, (+2/+1) 2.11 eV and (+1/0) 1.66 eV below HSE06's conduction-band bottom.", "At a charge of +2, it has 3 O at 1.85 to 2.02 Å. At a charge of +1, with one unpaired electron and 64% of the atoms' spin on one Ge, it has 2 O at 1.89 Å. At a charge of 0, it has 2 O at 1.82 to 1.99 Å, and one O atom has moved 0.8 Å off its site. At a charge of +4, it has 4 O at 1.76 Å, and one Ca atom has moved 1.6 Å away from it.", "The defect's own relaxation in DD-RSH-CAM gained 0.29 eV at +4, 0.24 eV at +3, 0.19 eV at +2, 0.15 eV at +1 and 0.14 eV at 0.", "The following capture's numbers are only for information, and aren't settled, since one of its two states isn't counted as stable. At a charge of +4 the defect can capture an electron from the conduction-band bottom, which frees 3.99 eV. The atoms then move, by 4.5 amu^½ Å in mass-weighted distance, and give 1.85 eV to phonons, so the emission peaks at 2.14 eV. Of that relaxation, 0.32 eV is the correction for the cell's size, mostly for the ions' polarisation beyond it. The motion and its forces are only those within the cell. By the forces that set off that motion, the phonons' mean energy is 42 meV, and so the Huang–Rhys factor is 44. That makes the band 0.66 eV wide at half its height in the cold, and 0.80 eV at 300 K. The two states' parabolas cross 0.62 eV up, which is the classical barrier to capture without light. Any error in DD-RSH-CAM's gap passes into these energies. This capture is at the level (+4/+3), 3.70 eV above the valence-band top and 3.99 eV below the conduction-band bottom. That isn't among the levels above, since the state at a charge of +3 misses being stable by 0.07 eV where it comes nearest. In that state, with one unpaired electron and 83% of the atoms' spin on one Ge and two O, it has 4 O at 1.82 to 1.92 Å, and one Ca atom has moved 1.6 Å away from it.", "No run was made at a negative charge, since the search stops where PBEsol shows no level of the defect's own for more electrons, so such a state isn't ruled out.", "The remaining notes are on the crystal's structure and ground state.", "Learned potentials relaxed some other structures of this formula and put them higher, and DFT didn't calculate them, so one may still be lower."]}, "run_times": {"this_property": ["Our DFT code, r²SCAN DFPT permittivity and Born charges with their ground state (28 atoms, 24 k-points, further k-points of its own for the field's response): 15 s on 16 vCPUs (AMD EPYC).", "Our DFT code, RPA@r²SCAN dielectric matrix at one q-point with its ground state (28 atoms, 2 k-points, 1,687 empty bands, 150 eV screening cutoff): 64 s on 16 vCPUs (AMD EPYC).", "Our DFT code, DD-RSH-CAM single point (28 atoms, 18 k-points): 99 s on 16 vCPUs (AMD EPYC).", "Our DFT code, DD-RSH-CAM's screened stand-in single point with band energies (28 atoms, 18 k-points, bands at 6 k-points): 3.4 min on 16 vCPUs (AMD EPYC).", "Our DFT code, r²SCAN single point (28 atoms, 24 k-points): 15 s on 4 vCPUs (AMD EPYC).", "Our DFT code, HSE06 single point with band energies (28 atoms, 18 k-points, bands at 6 k-points): 3.6 min on 16 vCPUs (AMD EPYC).", "Our DFT code, r²SCAN single point with band energies (28 atoms, 64 k-points, bands at 4 k-points): 23 s on 16 vCPUs (AMD EPYC).", "Our DFT code, r²SCAN DFPT Γ-point phonons, permittivity and Born charges with their ground state (28 atoms, 24 k-points, further k-points of its own for the field's response): 71 s on 16 vCPUs (AMD EPYC).", "pydefect, finite-size charge corrections, 48 runs: 2 to 3 s each on 4 vCPUs, summing to 2.2 min.", "Its runs, timed or not, include those on the perfect crystal, and the semilocal search for the defect's structures."]}}